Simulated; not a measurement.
{"formula": "MnGaGe", "space_group": "P4/nmm", "property": "surface energy and work function", "of": {"face": "(1 1 1)", "termination": "GaGe, with 2 Mn at 0.55 Å beneath it as cut"}, "method": {"name": "r²SCAN on a slab", "program": "dft", "known_error": "In our r²SCAN tests on four faces of Fe and Ni, work functions were 0.25 to 1.0 eV too low, and Fe's mean surface energy matched measurement; other magnets' are untested."}, "notes": ["The slab was started in the crystal's magnetic order, and no other was tried at the face.", "The surface stress is rough: in our test on one face of a metal, it went from 0.8 to 1.9 N/m with the mesh and the thickness.", "The moments are sizes, for each element's outermost atoms, however deep those lie. Each is within a sphere whose radius is about 0.4 of its atom's shortest bond, so a change in that bond at the face changes the value by that alone.", "The cut breaks 10.6 Ga–Ge (2.87 Å), 10.6 Mn–Ga (2.69 Å), 10.6 Mn–Ge (2.61 Å) and 5.3 Mn–Mn (2.87 Å) bonds per nm², for the two new faces together.", "The slab is bare and stoichiometric. A learned potential (PET-OMat) chose its cut and starting positions, from which r²SCAN relaxed it. A reconstruction may have been missed, and no other thickness was tried.", "The remaining notes are on the crystal's structure and ground state.", "r²SCAN can give a metal moments that are too large, or that the real one lacks, and can choose the wrong order.", "r²SCAN's large moments on Mn made several metals' volumes over 5% too large in our tests."], "values": {"surface_energy_J_per_m2": 0.93, "work_function_eV": 4.31, "tensile_surface_stress_averaged_over_directions_N_per_m": 0.8, "outer_atoms_move_out_from_slab_middle_A": {"Ga": -0.19, "Ge": -0.09}, "moment_within_spheres_of_topmost_atoms_μB": {"Mn": 3.61}, "their_moment_within_spheres_in_the_crystal_μB": {"Mn": 3.42}}, "structure": {"origin_choice": 2, "cell": {"a": 4.055, "c": 5.904}, "sites": [["Mn", "2a", 0.75, 0.25, 0], ["Ga", "2c", 0.25, 0.25, 0.2995], ["Ge", "2c", 0.25, 0.25, 0.7227]], "relaxed_in": "r²SCAN", "starting_structure": "a calculated one from the Materials Project", "slab": {"atoms": 30, "thickness_A": 12.9, "surface_cell": {"a": 5.73, "b": 7.16, "gamma": 66.4}}}, "ground_state": {"method": "r²SCAN", "program": "dft", "energy_above_hull_meV_per_atom": 41, "magnetic_order": "antiferromagnetic"}, "run_times": {"this_property": ["The learned potential PET-OMat, first guess at the structure, which DFT may not use (6 atoms): 10 s on 4 vCPUs (AMD EPYC).", "The learned potential PET-OMat, screening and relaxations of candidate slabs, 3 runs (at most 96 atoms): from 25 s (1 face) to 2.5 min (13 faces) on 16 vCPUs, summing to 3.6 min.", "r²SCAN relaxation in a fixed cell, 3 runs (spin-polarised, cell with vacuum): from 95 s (12 atoms, 81 k-points, 5 steps) to 6.4 min (30 atoms, 49 k-points, 4 steps) on 16 vCPUs, summing to 11 min.", "r²SCAN single point, 6 runs (spin-polarised): from 23 s (6 atoms, 2,156 k-points) to 4.2 min (18 atoms, 140 k-points, cell with vacuum) on 16 vCPUs (AMD EPYC), summing to 11 min.", "Together these used 6.9 vCPU-hours.", "These runs were for 3 cuts of its faces together."]}}